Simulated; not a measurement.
{"formula": "Mg2NiIrO6", "space_group": "P2_1/c", "property": "band gap", "method": {"name": "HSE06, without phonons or spin–orbit coupling", "program": "dft", "known_error": "In our tests on 44 magnetic insulators of 3d metals, HSE06 missed the measured gap, mostly an edge of absorption, by 0.7 eV on average, and was usually too wide."}, "notes": ["HSE06 with spin–orbit coupling isn't set up here for magnets.", "Spin–orbit coupling, which is left out, may change this gap.", "An atomic sphere holds only a third to three quarters of a 4d or 5d ion's spin.", "Coordinates of k are in the reciprocal axes of the conventional cell.", "The remaining notes are on the crystal's structure and ground state.", "The magnetic orders were compared without spin–orbit coupling, which is strong on Ir, and can change which is lowest.", "r²SCAN+U can choose the wrong magnetic order, or give one to a crystal that really has none."], "caution": "Some of these results are doubtful; see the notes after them.", "values": {"band_gap_eV": 0.77, "gap_type": "direct", "valence_top_at": "zone-boundary point k = (0.5, 0, 0)", "conduction_bottom_at": "zone-boundary point k = (0.5, 0, 0)", "least_direct_gap_eV": 0.77, "band_gap_with_spin_orbit_eV": null, "sizes_of_the_largest_moments_within_atomic_spheres_μB": {"Ni": 1.59, "Ir": 1.16, "O": 0.19}}, "structure": {"cell": {"a": 5.039, "b": 5.267, "c": 8.996, "beta": 123.69}, "sites": [["Mg", "4e", 0.2264, 0.063, 0.7405], ["Ni", "2a", 0, 0, 0], ["Ir", "2d", 0.5, 0, 0.5], ["O", "4e", 0.1236, 0.1808, 0.438], ["O", "4e", 0.2424, 0.6958, 0.4171], ["O", "4e", 0.3976, 0.0736, 0.2602]], "relaxed_in": "r²SCAN+U (U = 2.4 eV on Ni)", "starting_structure": "a calculated one from the Materials Project"}, "ground_state": {"method": "r²SCAN+U", "program": "dft", "energy_above_hull_meV_per_atom": 61, "band_gap_eV": 0.0, "band_gap_with_spin_orbit_eV": 0.0, "magnetic_order": "ferrimagnetic", "kind_of_order_is_decided_in_this_method": false}, "notes_on_the_results": {"notes": ["Both edges belong to the minority spin.", "HSE06 can hold up moments and open a false gap in a compound of a 4d or 5d metal that is really a metal, as many ruthenates and molybdates are.", "The structure was relaxed as a metal's, since r²SCAN+U leaves it no gap.", "The remaining notes are on the crystal's structure and ground state.", "The magnetic order is undecided, since the lowest states are too close to rank with confidence.", "The gap depends on the order: in r²SCAN+U and on the same k-points, another state, with opposed spins and no net moment, has a gap of 0.37 eV.", "The crystal comes out as a metal with its U, which suits insulators: a U favours moments, and an order of charges or orbitals that would open a gap can be missed."]}, "run_times": {"this_property": ["HSE06 single point with band energies, 3 runs (20 atoms, 72 k-points, spin-polarised): from 60 s (bands at 5 k-points) to 1.9 min (bands at 6 k-points) on 16 vCPUs, summing to 4.7 min.", "PBEsol+U single point, 6 runs (20 atoms, 18 k-points, spin-polarised): 10 to 14 s each on 4 vCPUs (Intel Xeon), summing to 78 s.", "PBEsol+U search for the lowest filling of the orbitals (20 atoms, 18 k-points, spin-polarised, light settings): 77 s on 4 vCPUs (Intel Xeon).", "Together these used 86 vCPU-minutes."]}}